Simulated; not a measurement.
{"formula": "Ba4NiAu", "space_group": "C2/c", "property": "Bader charges", "method": {"name": "r²SCAN, with Bader's analysis of the density", "program": "our DFT code", "known_error": "In our tests on over 100 crystals, our DFT code's and VASP's mean charges of an element differed by 0.01 e in the median, and by about 0.3 e at most, in perchlorates, where our DFT code's match a calculation with all the electrons."}, "notes": ["Sites are numbered by element in the order of the structure's list, and are given only where an element's atoms differ by 0.05 e or more.", "A Bader charge is not an oxidation state: in a salt it's usually smaller, and in an alloy it also counts how the atoms share the space.", "Our own script averages the atoms' charges, and gives any maximum of the density on a bond between two like atoms of a non-metal or metalloid to those atoms.", "Electrons between the atoms, as in an electride, count as an atom's unless the density has a maximum there.", "The values leave out spin–orbit coupling."], "caution": "The crystal's structure or ground state is in some doubt; see the notes after the results.", "structure": {"cell": {"a": 10.016, "b": 15.869, "c": 7.815, "beta": 128.36}, "sites": [["Ba", "8f", 0.1721, 0.2249, 0.1754], ["Ba", "8f", 0.2547, 0.4767, 0.246], ["Ni", "4e", 0, 0.1009, 0.25], ["Au", "4e", 0, 0.6261, 0.25]], "relaxed_in": "r²SCAN", "starting_structure": "a calculated one from the Alexandria database"}, "values": {"mean_charges_e": {"Ba": 0.9, "Ni": -1.73, "Au": -1.86}, "charges_of_unlike_sites_e": {"Ba1": 0.84, "Ba2": 0.96}, "mean_basin_volumes_Å3": {"Ba": 37.5, "Ni": 42.1, "Au": 51.4}}, "ground_state": {"method": "r²SCAN", "program": "our DFT code", "energy_above_hull_meV_per_atom": 88, "magnetic_order": "none"}, "notes_on_the_results": {"notes": ["The remaining notes are on the crystal's structure and ground state.", "The crystal's relaxation moved far from the starting structure."]}, "run_times": {"this_property": ["Our DFT code, r²SCAN single point with Bader charges (12 atoms, 192 k-points): 25 s on 16 vCPUs (AMD EPYC)."]}}